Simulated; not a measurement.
{"material": "amorphous SiO₂/largely crystalline HfO₂ with an oxide layer of 75% Zr and 25% Nb", "family": "dipole layers between amorphous silica and largely crystalline hafnia", "design": {"dopant": "Nb", "codopant": "Zr", "share": 75}, "added_cations_1e14_per_cm2": {"Nb": 1.81, "Zr": 5.44}, "method": "Learned potentials made this structure. NEP89 quenched the two films, and PET-MAD relaxed them, and then, with every mass set to 25 u, melted the middle of the stack at 5000 K, held it at 3200 K for 4.5 ps, cooled it to 1400 K in 9 ps and then to 100 K, and relaxed it. r²SCAN at 500 eV (PAW, Γ point, dipole correction) then relaxed it for up to 12 steps, towards 0.12 eV/Å. Atoms tagged 0 stayed where the potentials put them, and those tagged 2 moved as one body. The undoped stacks' and crystalline oxides' values were calculated beforehand in the DFT code, with the same PAW files. A threshold shift is the vacuum step of a blank, which is the same stack with a layer of HfO₂, less this stack's.", "check_against_measurements": "This method missed its check: for six elements, differences between mean shifts were 0.32 V off, where 0.25 was allowed and predicting no change gives 0.44. That supports a large change's direction, and not its size. The other quantities are unchecked. No measured shift was compared for Nb. No measured shift was compared for Zr.", "limits": "There is no silicon channel, gate metal or fixed charge, and the layer was put at the interface by hand. The potentials have no explicit long-range electrostatics. PET-MAD's energies favour large dipoles more than r²SCAN's do, so it probably exaggerates differences between layers. The slab's free faces can set its gap. The melt's height is fixed by an assumed volume for each oxide, which the added thickness mostly repeats.", "note": "This is one small glass. Its step scatters from glass to glass by 0.6 to 1.2 V, depending on the layer, so only the mean of many is a prediction. A state's shares are as the DFT code divides it among the atoms, and another division would give other shares.", "zero_of_the_shifts": "The blank only adds HfO₂ to HfO₂, which should shift nothing, yet its vacuum step lies 0.26 ± 0.05 V from that of the stack with no layer, for an unknown cause. So the zero of these shifts is unsure by about that much, and those from the blank were mostly more negative than the measured ones. This layer's mean shift is negative from the blank and positive from the stack with no layer, so the calculation doesn't show which way it moves a threshold.", "threshold_shift_of_all_cells_V": {"mean": -0.087, "standard_error": 0.065, "cells": 128, "mean_from_the_stack_with_no_layer": 0.178}, "r2SCAN": {"vacuum_step_hafnia_less_silica_eV": -2.219, "slab_gap_eV": 3.913, "highest_filled_state_shares": {"O": 0.96, "Si": 0.02, "Hf": 0.0, "Zr": 0.02, "Nb": 0.0}, "lowest_empty_state_shares": {"O": 0.33, "Si": 0.0, "Hf": 0.19, "Zr": 0.03, "Nb": 0.44}, "threshold_shift_V": 0.442, "largest_force_left_eV_per_angstrom": 0.078, "dopants": {"Nb": {"effective_coordination_number": 4.2, "oxygen_bond_angstrom": 1.881, "share_of_its_oxygens_on_Si": 0.0, "share_of_its_oxygens_on_Hf": 0.56}, "Zr": {"effective_coordination_number": 4.89, "oxygen_bond_angstrom": 2.048, "share_of_its_oxygens_on_Si": 0.48, "share_of_its_oxygens_on_Hf": 0.37}}, "Si_O_Si_bridges": 41, "oxygens_on_one_Si": 14, "O_O_bonds": 0}, "structure_from_the_learned_potentials": {"cell_angstrom": [10.5, 10.5, 30.0], "elements": "O O Si O Si Si Si O O O O Si O O O O O O O Si O Si O Si O Si Si O O Si O Si O O O O O Si O O Si O Si Si O O Si O O O O Si Si O O O Si O Si O O O O O O O O Si O Si Si O O O O O Hf O O Hf Hf Hf O O Hf O O O O O Hf O O Hf Hf Hf Hf O O O O O Hf O Hf O O O Hf O O O O O O O Hf Hf Hf Hf Hf O Hf Hf O O O O O O Hf O O Hf O O O Hf O O Hf O O O O Zr O O Zr Zr O O O O O Zr O O Nb O O O O Zr Zr O O O Nb", "tags": "1010111001001001011010101001001001000011101110100000010011100111011000101121211111112112222112121211112112212112222211111121211111112111122111111111111111111111111111111", "positions_angstrom": [[3.416, 1.618, 10.26], [4.858, 1.587, 7.78], [5.17, 7.067, 9.589], [4.294, 5.002, 6.858], [0.412, 3.843, 11.665], [3.352, 2.914, 11.313], [9.199, 2.241, 13.486], [9.667, 4.363, 6.263], [8.791, 8.791, 8.406], [1.906, 3.666, 11.079], [9.619, 6.216, 7.926], [8.195, 3.984, 6.883], [4.907, 6.296, 10.984], [8.882, 0.385, 5.311], [7.023, 5.058, 6.527], [7.75, 2.476, 10.643], [2.601, 3.229, 6.047], [3.464, 2.624, 12.889], [7.193, 4.897, 10.795], [2.325, 1.642, 6.148], [6.218, 8.849, 12.589], [7.65, 1.052, 6.157], [3.995, 0.147, 16.451], [9.894, 7.629, 8.662], [8.332, 3.587, 13.808], [5.708, 5.776, 7.115], [1.197, 8.036, 6.387], [0.521, 7.594, 12.875], [0.794, 8.129, 7.984], [0.125, 5.529, 6.832], [6.103, 8.344, 9.914], [8.999, 10.402, 8.412], [2.305, 1.253, 7.751], [8.603, 9.27, 15.68], [0.942, 1.291, 5.405], [7.701, 0.554, 7.709], [5.988, 5.991, 8.703], [3.509, 1.893, 8.657], [6.612, 0.229, 10.843], [8.925, 8.951, 12.346], [5.672, 4.907, 11.432], [0.524, 9.231, 5.534], [5.798, 9.382, 11.129], [4.783, 0.147, 15.031], [0.299, 5.086, 12.661], [8.339, 3.732, 8.48], [10.324, 6.301, 13.564], [3.242, 3.494, 8.667], [4.696, 9.592, 7.223], [5.389, 7.23, 6.453], [7.774, 2.646, 6.104], [4.857, 0.524, 6.522], [4.173, 8.086, 7.131], [9.816, 4.143, 10.5], [3.883, 7.493, 8.625], [3.593, 0.827, 5.538], [8.271, 3.877, 10.094], [10.478, 2.534, 12.517], [10.334, 8.515, 11.678], [1.544, 5.079, 7.492], [6.196, 0.616, 5.624], [5.374, 1.605, 14.734], [4.708, 3.733, 10.903], [10.114, 7.632, 10.292], [0.556, 6.672, 5.766], [9.105, 0.365, 9.977], [0.298, 6.026, 15.061], [10.387, 0.167, 5.891], [2.803, 8.039, 6.27], [2.924, 4.26, 7.262], [8.022, 0.965, 11.066], [10.269, 0.291, 7.502], [5.063, 2.666, 21.421], [8.528, 1.008, 21.913], [6.117, 4.422, 22.865], [4.819, 5.913, 18.024], [1.842, 6.168, 23.842], [5.06, 6.161, 21.446], [3.17, 7.817, 20.049], [1.592, 6.103, 20.118], [6.794, 6.397, 18.16], [3.653, 7.742, 17.945], [2.221, 6.068, 18.16], [8.538, 7.841, 21.923], [9.527, 0.92, 23.62], [7.505, 2.32, 20.098], [7.839, 9.653, 20.344], [6.115, 0.921, 22.872], [8.313, 2.669, 23.966], [3.172, 7.92, 23.803], [7.005, 6.174, 22.247], [3.424, 7.497, 13.067], [9.885, 6.107, 19.12], [1.842, 9.665, 23.845], [4.122, 7.91, 21.96], [7.005, 2.671, 22.247], [1.457, 2.603, 20.275], [8.311, 6.164, 23.962], [0.824, 0.758, 16.998], [3.108, 4.466, 20.072], [0.449, 7.881, 17.075], [0.607, 7.834, 20.624], [9.529, 4.42, 23.607], [6.119, 0.708, 18.111], [2.764, 1.046, 17.649], [3.168, 0.918, 23.793], [0.09, 2.662, 22.903], [5.745, 4.387, 15.645], [7.005, 9.672, 22.25], [8.465, 4.408, 21.754], [2.579, 6.168, 21.982], [8.31, 9.666, 23.972], [0.09, 6.167, 22.906], [0.089, 9.666, 22.915], [6.114, 7.922, 22.874], [0.802, 4.415, 24.679], [4.099, 4.425, 21.931], [4.099, 0.916, 21.903], [6.964, 9.651, 17.168], [9.094, 4.32, 19.789], [10.106, 9.586, 17.039], [6.226, 6.994, 14.57], [9.527, 7.92, 23.615], [9.08, 7.937, 19.941], [3.17, 4.422, 23.791], [2.467, 9.495, 18.246], [0.553, 0.804, 20.685], [2.613, 9.662, 21.964], [6.104, 9.667, 15.299], [7.403, 6.611, 20.136], [3.425, 4.316, 17.943], [5.072, 9.672, 21.393], [0.802, 0.92, 24.689], [9.126, 0.731, 19.936], [8.684, 0.494, 17.818], [8.215, 8.139, 18.04], [8.007, 5.969, 16.486], [1.841, 2.667, 23.84], [0.801, 7.914, 24.687], [5.644, 8.289, 17.93], [1.676, 9.566, 20.107], [0.554, 4.41, 20.635], [9.912, 2.547, 19.224], [2.605, 2.644, 21.986], [1.034, 9.604, 11.552], [10.03, 6.108, 16.85], [3.675, 10.199, 13.932], [7.736, 2.712, 16.837], [9.726, 2.303, 16.822], [7.659, 8.496, 13.872], [3.323, 2.888, 16.377], [3.006, 0.941, 19.902], [4.187, 9.567, 11.089], [5.705, 4.837, 13.068], [8.682, 6.591, 13.702], [7.234, 5.071, 14.603], [4.957, 3.167, 18.508], [7.402, 4.501, 18.708], [6.638, 2.497, 18.33], [10.26, 4.149, 17.176], [9.719, 1.719, 14.934], [8.4, 1.06, 12.661], [3.325, 5.169, 14.688], [2.825, 9.283, 12.422], [4.325, 3.298, 14.616], [1.994, 2.846, 18.405], [10.231, 9.576, 19.149], [3.622, 7.643, 15.95], [4.266, 6.702, 14.489]]}, "structure_after_r2SCAN": {"cell_angstrom": [10.5, 10.5, 30.0], "elements": "O O Si O Si Si Si O O O O Si O O O O O O O Si O Si O Si O Si Si O O Si O Si O O O O O Si O O Si O Si Si O O Si O O O O Si Si O O O Si O Si O O O O O O O O Si O Si Si O O O O O Hf O O Hf Hf Hf O O Hf O O O O O Hf O O Hf Hf Hf Hf O O O O O Hf O Hf O O O Hf O O O O O O O Hf Hf Hf Hf Hf O Hf Hf O O O O O O Hf O O Hf O O O Hf O O Hf O O O O Zr O O Zr Zr O O O O O Zr O O Nb O O O O Zr Zr O O O Nb", "tags": "1010111001001001011010101001001001000011101110100000010011100111011000101121211111112112222112121211112112212112222211111121211111112111122111111111111111111111111111111", "positions_angstrom": [[3.465, 1.486, 10.214], [4.858, 1.587, 7.78], [5.141, 7.023, 9.587], [4.294, 5.002, 6.858], [0.457, 3.644, 11.578], [3.372, 2.739, 11.275], [9.336, 2.029, 13.427], [9.667, 4.363, 6.263], [8.791, 8.791, 8.406], [1.944, 3.485, 10.998], [9.619, 6.216, 7.926], [8.195, 3.984, 6.883], [4.863, 6.181, 10.94], [8.882, 0.385, 5.311], [7.023, 5.058, 6.527], [7.559, 2.353, 10.568], [2.601, 3.229, 6.047], [3.449, 2.338, 12.822], [7.181, 4.797, 10.804], [2.325, 1.642, 6.148], [6.19, 8.57, 12.633], [7.65, 1.052, 6.157], [4.437, -0.193, 16.515], [9.894, 7.629, 8.662], [8.456, 3.352, 13.736], [5.708, 5.776, 7.115], [1.197, 8.036, 6.387], [0.498, 7.429, 12.977], [0.794, 8.129, 7.984], [0.125, 5.529, 6.832], [6.094, 8.263, 9.956], [8.999, 10.402, 8.412], [2.305, 1.253, 7.751], [8.817, 8.743, 15.599], [0.942, 1.291, 5.405], [7.701, 0.554, 7.709], [5.988, 5.991, 8.703], [3.509, 1.893, 8.657], [6.577, 0.082, 10.975], [8.934, 8.785, 12.364], [5.644, 4.813, 11.392], [0.524, 9.231, 5.534], [5.778, 9.224, 11.22], [5.007, -0.248, 14.995], [0.387, 5.013, 12.389], [8.339, 3.732, 8.48], [10.328, 6.021, 13.471], [3.242, 3.494, 8.667], [4.696, 9.592, 7.223], [5.389, 7.23, 6.453], [7.774, 2.646, 6.104], [4.857, 0.524, 6.522], [4.173, 8.086, 7.131], [9.768, 3.815, 10.496], [3.883, 7.493, 8.625], [3.593, 0.827, 5.538], [8.209, 3.732, 10.084], [10.646, 2.389, 12.546], [10.355, 8.36, 11.729], [1.544, 5.079, 7.492], [6.196, 0.616, 5.624], [5.497, 1.184, 14.488], [4.71, 3.601, 10.917], [10.138, 7.565, 10.297], [0.556, 6.672, 5.766], [9.086, 0.339, 9.976], [0.235, 5.441, 14.915], [10.387, 0.167, 5.891], [2.803, 8.039, 6.27], [2.924, 4.26, 7.262], [7.963, 0.878, 11.038], [10.269, 0.291, 7.502], [5.341, 2.048, 21.216], [8.781, 0.366, 21.758], [6.387, 3.804, 22.694], [4.997, 5.337, 17.896], [2.113, 5.55, 23.671], [5.322, 5.543, 21.276], [3.414, 7.238, 19.902], [1.82, 5.492, 19.988], [6.949, 5.835, 18.073], [3.868, 7.169, 17.816], [2.41, 5.503, 18.022], [8.804, 7.235, 21.766], [9.798, 0.302, 23.449], [7.816, 1.771, 19.99], [8.088, 9.038, 20.181], [6.386, 0.304, 22.702], [8.584, 2.051, 23.796], [3.442, 7.302, 23.632], [7.275, 5.556, 22.076], [3.39, 7.093, 13.021], [10.12, 5.548, 19.026], [2.113, 9.048, 23.675], [4.396, 7.295, 21.798], [7.276, 2.053, 22.076], [1.692, 1.986, 20.15], [8.582, 5.546, 23.791], [1.048, 0.194, 16.792], [3.347, 3.871, 19.903], [0.681, 7.276, 16.873], [0.869, 7.239, 20.508], [9.8, 3.802, 23.436], [6.504, 0.101, 18.241], [2.972, 0.505, 17.546], [3.438, 0.3, 23.622], [0.361, 2.044, 22.733], [5.903, 3.854, 15.531], [7.276, 9.054, 22.079], [8.748, 3.823, 21.574], [2.852, 5.55, 21.819], [8.581, 9.048, 23.802], [0.36, 5.549, 22.735], [0.36, 9.048, 22.744], [6.385, 7.304, 22.703], [1.073, 3.797, 24.509], [4.365, 3.807, 21.755], [4.376, 0.299, 21.742], [7.214, 9.104, 17.132], [9.367, 3.681, 19.534], [10.376, 9.002, 16.89], [6.306, 6.673, 14.642], [9.798, 7.302, 23.445], [9.339, 7.336, 19.801], [3.44, 3.804, 23.621], [2.68, 8.932, 18.083], [0.808, 0.169, 20.582], [2.898, 9.06, 21.805], [6.373, 9.334, 15.256], [7.611, 6.074, 19.996], [3.596, 3.757, 17.75], [5.344, 9.058, 21.22], [1.072, 0.302, 24.518], [9.385, 0.111, 19.798], [8.981, -0.101, 17.674], [8.488, 7.539, 17.897], [8.121, 5.418, 16.406], [2.112, 2.049, 23.669], [1.071, 7.296, 24.516], [5.869, 7.715, 17.816], [1.927, 8.958, 19.964], [0.782, 3.796, 20.473], [10.202, 1.876, 19.115], [2.886, 2.033, 21.829], [1.071, 9.429, 11.663], [10.144, 5.586, 16.764], [3.762, 9.724, 14.088], [7.904, 2.071, 16.812], [9.925, 1.716, 16.761], [7.71, 8.177, 13.841], [3.379, 2.375, 16.181], [3.233, 0.363, 19.739], [4.16, 9.393, 11.21], [5.667, 4.764, 13.034], [8.696, 6.287, 13.583], [7.298, 4.758, 14.536], [5.036, 2.453, 18.243], [7.52, 3.917, 18.665], [6.797, 1.956, 18.28], [10.21, 3.62, 17.321], [9.854, 1.419, 14.838], [8.487, 0.946, 12.572], [3.484, 4.783, 14.802], [2.833, 8.949, 12.527], [4.406, 2.863, 14.519], [2.163, 2.285, 18.26], [10.496, 8.963, 19.001], [3.794, 7.286, 15.846], [4.369, 6.314, 14.371]]}, "run_times": ["melt and quench of 2 cells with the learned potential PET-MAD, 64 runs (169 atoms): 2,537 to 5,374 s each on 4 vCPUs (AMD EPYC, Intel Xeon).", "r²SCAN relaxation, 128 runs (169 atoms): 93 to 1,081 s each on 16 vCPUs (AMD EPYC, Intel Xeon).", "HSE06 single point, 4 runs (169 atoms): 486 to 819 s each on 16 vCPUs (AMD EPYC, Intel Xeon)."]}